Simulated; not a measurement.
{"material": "amorphous Si₈₆Ti₁₄ oxide", "family": "silicate glasses and oxynitrides", "design": {"base": "Si", "second": "Ti", "second_percent": 14, "third": null, "third_percent": 0, "fourth": null, "fourth_percent": 0, "nitrogen": 0}, "nominal_atomic_percent": {"O": 66.67, "Si": 28.67, "Ti": 4.67}, "method": "One cell of this glass, which learned potentials quenched from the melt and DFT then relaxed. One cell's values scatter about the glass's. Springs kept the hot anions from pairing. So fast a quench leaves more disorder than a real glass has, and the composition may really crystallise or unmix. VASP then calculated the cells in r²SCAN+rVV10 at one k-point, without spin. A cell counts as relaxed if no force is over 0.15 eV/Å. A learned potential proposes how the ions follow a strain or a field, and directions in which it slides are pinned. That can leave one cell's modulus a fifth too high. The moduli are Voigt's averages, an upper bound. Neighbours are counted within 1.32 times the cation's usual distance to its three nearest anions, and their means are over the cations. The mean bond length averages each kind of bond's median. The formation energy is from the elements' crystals and molecules, whose runs had their own cutoff and k-meshes, with no correction. The electrons' responses are plain r²SCAN's. The spectrum is of independent electrons on a finer mesh, with the empty bands raised by HSE06's shift. Tauc's line is fitted where α is 30,000 to 100,000 per cm, and no gap is given where it ends well below the cells' lowest transitions. The index is at 633 nm, from ε∞ in a finite field, with that spectrum's dispersion.", "check_against_measurements": {"summary": "Against measurements on dense films and bulk glasses of oxides and oxynitrides, this method's mean error, and its root-mean-square error in a change, were: density 1% low and 5% (45 cases); Young's modulus 18% low and 21% (29 cases); index 1% high and 3% (34 cases); dielectric constant κ 3% low and 37% (76 cases); Tauc gap 13% low and 23% (31 cases, and 1 with no value). Over amorphous materials of all sorts, they were 1% high and 2% for 50 bond lengths, and 1% high and 13% for 53 coordination numbers. No formation energy or thermal conductivity was compared.", "properties": {"density": {"bar": "met", "least_change_taken_as_resolved": "12%"}, "Young's modulus": {"bar": "missed, with an error in a change of 21% (23% among films), against a bar of 11% and 64% for predicting no change", "least_change_taken_as_resolved": "26%"}, "refractive index": {"bar": "missed, with an error in a change of 4.1% among films, against a bar of 3.5% and 19% for predicting no change", "least_change_taken_as_resolved": "7%"}, "dielectric constant κ": {"bar": "missed, with an error in a change of 37% (45% among films), against a bar of 15% and 90% for predicting no change", "least_change_taken_as_resolved": "57%"}, "Tauc gap": {"bar": "missed, with an error in a change of 23%, against a bar of 9% and 39% for predicting no change", "least_change_taken_as_resolved": "26%"}, "mean bond length": {"bar": "missed, with an error in a change of 2.7% among films, against a bar of 2% and 22% for predicting no change", "least_change_taken_as_resolved": "4%"}, "mean coordination number": {"bar": "missed, with an error in a change of 13% (15% among films), against a bar of 10% and 69% for predicting no change", "least_change_taken_as_resolved": "17%"}}}, "atoms_in_the_cell": {"O": 68, "Si": 29, "Ti": 5}, "density_g_per_cm3": 2.192, "youngs_modulus_gpa": 51.595, "mean_coordination": 4.0, "mean_bond_length_angstrom": 1.65, "formation_energy_ev_per_atom": -3.007, "static_dielectric_constant": 4.047, "refractive_index": 1.51, "tauc_gap_ev": 5.677, "bulk_modulus_gpa": 33.928, "shear_modulus_gpa": 20.695, "electronic_dielectric_constant": 2.242, "hse06_gap_between_levels_at_gamma_ev": 5.566, "failures": [], "structure_from_the_learned_potential": {"cubic_cell_side_angstrom": 11.744, "positions_angstrom": {"O": [[1.136, 6.745, 7.644], [1.449, 4.518, 8.794], [7.73, 10.546, 2.512], [6.127, 3.405, 3.402], [11.315, 8.689, 6.917], [9.112, 2.403, 1.131], [7.141, 3.94, 5.76], [3.361, 5.772, 10.126], [11.367, 1.144, 5.439], [6.816, 1.401, 0.561], [0.563, 1.893, 7.831], [8.997, 0.295, 11.169], [4.855, 4.959, 5.11], [1.771, 0.749, 9.868], [4.934, 1.132, 2.453], [7.116, 10.456, 5.039], [8.638, 5.472, 0.715], [5.274, 7.227, 8.661], [10.404, 7.545, 0.085], [7.041, 3.096, 8.126], [9.045, 10.094, 9.355], [11.661, 4.719, 6.503], [0.989, 8.6, 0.202], [9.277, 4.127, 7.224], [3.087, 9.224, 1.708], [1.868, 3.911, 11.294], [10.283, 6.491, 7.854], [7.384, 5.784, 7.721], [8.054, 2.622, 10.449], [0.914, 1.823, 0.865], [2.176, 1.131, 3.009], [0.836, 6.234, 10.808], [7.243, 5.757, 3.959], [1.197, 10.999, 1.339], [9.489, 4.486, 3.201], [11.328, 0.671, 2.819], [3.743, 10.691, 3.862], [5.831, 10.552, 0.682], [3.588, 8.11, 4.078], [11.279, 4.083, 0.743], [7.747, 7.796, 9.508], [9.413, 11.478, 4.334], [2.444, 4.716, 6.305], [9.563, 5.993, 5.342], [9.244, 7.079, 2.875], [5.143, 9.06, 6.021], [8.585, 0.862, 8.608], [6.113, 1.056, 9.403], [11.556, 8.189, 9.517], [3.903, 0.829, 11.414], [4.001, 11.324, 9.074], [5.549, 9.031, 2.7], [7.53, 8.431, 0.96], [2.245, 0.991, 5.788], [4.776, 1.63, 4.861], [4.488, 4.865, 7.849], [7.468, 9.224, 7.329], [6.409, 10.181, 9.508], [0.715, 11.191, 7.165], [5.85, 11.295, 7.201], [10.999, 0.138, 9.43], [3.752, 6.918, 6.402], [2.459, 9.173, 6.171], [0.118, 10.465, 4.55], [11.604, 2.515, 10.331], [6.101, 5.448, 9.96], [7.223, 1.055, 3.823], [2.691, 10.28, 11.041]], "Si": [[1.987, 9.771, 0.655], [6.313, 4.553, 4.531], [5.825, 1.83, 3.641], [1.249, 5.143, 7.306], [8.292, 1.652, 11.729], [4.659, 5.778, 9.193], [3.986, 9.29, 3.049], [6.388, 9.997, 6.38], [3.937, 5.334, 6.38], [0.361, 1.324, 9.349], [3.746, 8.335, 5.681], [10.186, 5.346, 6.696], [0.984, 0.709, 2.007], [3.066, 11.684, 10.343], [6.784, 6.614, 8.982], [0.537, 3.08, 11.703], [8.885, 5.844, 3.88], [10.975, 0.071, 4.275], [0.807, 0.952, 6.537], [0.07, 7.644, 11.033], [7.672, 4.256, 7.234], [7.678, 9.332, 8.942], [1.869, 5.134, 10.241], [6.685, 9.598, 1.696], [11.505, 7.549, 8.034], [5.578, 11.395, 8.793], [7.452, 1.927, 9.116], [9.428, 11.645, 9.637], [7.876, 11.322, 3.924]], "Ti": [[9.61, 4.105, 1.435], [5.303, 0.524, 0.775], [0.761, 9.766, 6.112], [8.919, 7.228, 1.079], [3.303, 0.663, 4.334]]}}, "structure_relaxed_by_dft": {"cubic_cell_side_angstrom": 11.75, "positions_angstrom": {"O": [[1.127, 6.756, 7.648], [1.458, 4.528, 8.797], [7.732, 10.535, 2.515], [6.115, 3.408, 3.403], [11.298, 8.696, 6.925], [9.136, 2.408, 1.123], [7.157, 3.928, 5.751], [3.371, 5.783, 10.132], [11.371, 1.153, 5.445], [6.835, 1.393, 0.565], [0.565, 1.899, 7.836], [9.006, 0.295, 11.166], [4.886, 4.998, 5.128], [1.771, 0.746, 9.868], [4.936, 1.132, 2.444], [7.117, 10.472, 5.04], [8.613, 5.473, 0.745], [5.286, 7.24, 8.661], [10.403, 7.52, 0.093], [7.037, 3.093, 8.123], [9.057, 10.1, 9.346], [11.67, 4.722, 6.506], [0.965, 8.611, 0.217], [9.283, 4.118, 7.232], [3.072, 9.223, 1.716], [1.881, 3.916, 11.299], [10.286, 6.482, 7.87], [7.383, 5.783, 7.703], [8.064, 2.62, 10.444], [0.921, 1.841, 0.876], [2.181, 1.128, 3.027], [0.843, 6.242, 10.813], [7.267, 5.751, 3.949], [1.205, 11.02, 1.345], [9.524, 4.486, 3.204], [11.334, 0.682, 2.823], [3.75, 10.693, 3.866], [5.83, 10.563, 0.682], [3.576, 8.113, 4.093], [11.29, 4.11, 0.739], [7.765, 7.795, 9.501], [9.417, 11.489, 4.329], [2.45, 4.73, 6.303], [9.572, 5.996, 5.351], [9.269, 7.091, 2.88], [5.145, 9.068, 6.013], [8.583, 0.858, 8.602], [6.117, 1.048, 9.414], [11.548, 8.191, 9.531], [3.899, 0.826, 11.417], [4.005, 11.313, 9.086], [5.542, 9.025, 2.695], [7.521, 8.423, 0.956], [2.249, 0.975, 5.808], [4.776, 1.624, 4.863], [4.492, 4.877, 7.857], [7.473, 9.226, 7.324], [6.42, 10.177, 9.507], [0.699, 11.191, 7.174], [5.852, 11.297, 7.207], [11.004, 0.151, 9.427], [3.746, 6.933, 6.427], [2.458, 9.196, 6.19], [0.121, 10.482, 4.56], [11.614, 2.523, 10.344], [6.118, 5.456, 9.958], [7.221, 1.054, 3.813], [2.679, 10.281, 11.05]], "Si": [[1.977, 9.777, 0.662], [6.325, 4.557, 4.53], [5.82, 1.829, 3.637], [1.252, 5.153, 7.309], [8.305, 1.654, 11.73], [4.67, 5.791, 9.202], [3.98, 9.287, 3.054], [6.391, 10.003, 6.377], [3.945, 5.35, 6.389], [0.364, 1.333, 9.355], [3.741, 8.347, 5.697], [10.191, 5.341, 6.706], [0.986, 0.722, 2.015], [3.062, 11.682, 10.348], [6.796, 6.617, 8.97], [0.543, 3.094, 11.714], [8.909, 5.844, 3.879], [10.979, 0.079, 4.279], [0.803, 0.945, 6.545], [0.064, 7.645, 11.045], [7.677, 4.248, 7.23], [7.691, 9.332, 8.935], [1.878, 5.143, 10.246], [6.68, 9.599, 1.694], [11.499, 7.554, 8.043], [5.581, 11.392, 8.801], [7.45, 1.925, 9.112], [9.434, 11.652, 9.631], [7.879, 11.328, 3.92]], "Ti": [[9.623, 4.114, 1.436], [5.307, 0.533, 0.766], [0.749, 9.766, 6.122], [8.917, 7.224, 1.092], [3.301, 0.649, 4.353]]}}, "run_times": ["melt and quench on the learned potential PET-MAD-S 1.6 (with VASP's single points, to correct its pressure), 6 runs (99 to 102 atoms): 4,666 to 8,070 s each on 4 vCPUs (AMD EPYC).", "r²SCAN+rVV10 relaxation in VASP, 6 runs (99 to 102 atoms): 449 to 2,709 s each on 16 vCPUs (AMD EPYC, Intel Xeon).", "r²SCAN response to a field in VASP, 4 runs (99 to 102 atoms): 1,548 to 2,677 s each on 16 vCPUs (AMD EPYC).", "r²SCAN response to a field in VASP (again, by damped steps, as the Born charges had missed their sum rule), 2 runs (99 to 102 atoms): 2,260 to 3,185 s each on 16 vCPUs (AMD EPYC).", "r²SCAN+rVV10 force constants in VASP, 4 runs (99 to 102 atoms): 777 to 1,335 s each on 16 vCPUs (AMD EPYC).", "r²SCAN+rVV10 elastic constants in VASP, 6 runs (99 to 102 atoms): 764 to 1,533 s each on 16 vCPUs (AMD EPYC, Intel Xeon).", "HSE06 levels in VASP, 4 runs (99 to 102 atoms): 205 to 268 s each on 16 vCPUs (AMD EPYC, Intel Xeon).", "r²SCAN optical spectrum in VASP, 4 runs (99 to 102 atoms): 366 to 877 s each on 16 vCPUs (AMD EPYC, Intel Xeon)."]}